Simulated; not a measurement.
{"fragment": "Si(CH3)2(N(C(CH3)(NCH(CH3)2))(CH(CH3)2))", "formula": "SiC10H23N2", "face": "Co(0001)", "about": "Part of a network of reactions for the thermal atomic layer deposition of Co on itself. The slab was cut from the crystal at rev-vdW-DF2's lattice (a = 2.478, c = 4.003 Å), and is 6.0 Å thick, with its lowest 50% of atoms held. It's a magnet in rev-vdW-DF2, with up to 1.7 μB on an atom, and the learned potentials that proposed its structures take no spin. In rev-vdW-DF2's tests of this slab with Cl, CO and an adatom, a finer k-mesh than the energies' moved an energy of adsorption by up to 0.02 eV (1.2%), a wider cell (where the site was the same) by 0.01 eV (0.7%), and more held layers by 0.02 eV (0.9%), where the percentages are of those energies' mean size. r²SCAN+rVV10 makes the clean slab a stronger magnet than rev-vdW-DF2 does (1.80 μB an atom against 1.67), and can stand apart on it: counted from CH₄ and H₂, it puts a C atom 0.67 eV higher, against at most 0.13 on the pure metals without spin.", "method": "Plane-wave PAW DFT. rev-vdW-DF2 made the structures and vibrations, from starts that learned potentials proposed, and r²SCAN+rVV10, optB88-vdW and RPBE are single points on those structures. optB88-vdW is close kin to rev-vdW-DF2, so their agreement shows little, and RPBE has no dispersion, so it binds large fragments too weakly. A star marks what is adsorbed. Each fragment is alone in its cell on a clean face, where a film that grows is crowded and rough. Energies are electronic, with no zero-point energy unless they say so. The slab is Co100, with its lowest 50 atoms held, in a cell of 1.33 nm² by 25 Å, with a dipole correction. Its k-mesh is 2×2 shifted for structures and 2×2 shifted for energies, which are extrapolated from a Gaussian smearing of 0.2 eV. Each energy had a search for lower electronic states. rev-vdW-DF2's also tested for a magnet, and the other methods have spin only where it found one. Free molecules and solids were relaxed in rev-vdW-DF2 too, in cells and meshes of their own, and each method has one cutoff for them and the slab. Atoms count as bonded within 1.22 times the sum of their covalent radii plus 0.1 Å, and hollows of different stacking aren't told apart. Wavenumbers are with the slab held still, so by the reduced mass the stretch of a bond to one of its atoms is too low, by up to about half where that atom is much the lighter.", "search": "The learned potential PET-MAD relaxed 112 starts, which were made by docking it at random sites. It then tried 96 changes to the lowest. Another learned potential relaxed 144 more starts. DFT relaxed 4 of the proposed structures.", "known_errors": ["Against 9 binding energies of H, O and small molecules on Ru, Rh and Ir, derived from measurements, the mean absolute error was 0.33 eV (29% of the mean size) in rev-vdW-DF2, 0.49 (43%) in r²SCAN+rVV10, 0.33 (29%) in optB88-vdW and 0.29 (25%) in RPBE. In rev-vdW-DF2, all of them were too strong. RPBE's error is mostly that of NH₃ and two alkanes, which it binds too weakly or not at all. In rev-vdW-DF2, 7 differences between them of over 0.2 eV (0.61 on average) were 25% off, and 100% had the right sign. So rev-vdW-DF2 missed our pass mark (0.2 eV and 25%, with differences under 50% off and 85% right in sign). Trends between faces are barely tested. No measured case had a halogen, a precursor or a large ligand, or was on Mo or a compound.", "A random 75 early fragments were searched again, about three times as hard and from another seed. In rev-vdW-DF2 that found a state over 0.1 eV lower (3% of a mean formation energy) in 6 of them, by at most 0.8 eV. The larger ones among them had had about 50 to 65 starts on PET-MAD, where later ones have 112."], "first_starts_that_became_something_else_on_PET-MAD": {"Si(CH3)2(N(C(CH2)(NCH(CH3)2))(CH(CH3)2))* + H*": 15, "SiH(CH3)2(N(C(CH3)(NC(CH3)2))(CH(CH3)2))*": 1, "cyclo[C(CH3)(NCH(CH3)2)N(CH(CH3)2)Si(CH3)2]*": 1, "cyclo[C(CH3)N(CH(CH3)2)Si(CH3)2CH3CH(CH3)N]*": 1, "others": 1}, "formation_energy_eV": {"reaction": "10 CH4(g) + 2 NH3(g) + SiH4(g) → Si(CH3)2(N(C(CH3)(NCH(CH3)2))(CH(CH3)2))* + 13.5 H2(g)", "rev-vdW-DF2": 5.12, "r²SCAN+rVV10": 5.84, "optB88-vdW": 4.92, "RPBE": 10.05, "range": "5.13 eV, 79% of their mean size (0.92 eV without RPBE)", "signs": "agree"}, "in_rev-vdW-DF2": {"bonded": "N to 1 Co (×2); Si to 3 Co", "bonds_to_the_slab_Å": {"N6–Co(s)": [2.03], "N17–Co(s)": [2.23], "Si28–Co(s)": [2.29, 2.6, 2.82]}, "own_bonds_Å": {"C1–C5": 1.51, "C5–N6": 1.3, "N6–C7": 1.5, "C7–C9": 1.53, "C7–C13": 1.53, "C5–N17": 1.43, "N17–C18": 1.53, "C18–C20": 1.53, "C18–C24": 1.53, "N17–Si28": 1.89, "Si28–C29": 1.91, "Si28–C33": 1.9}, "bader_charge_e": -0.02, "bader_charges_e": {"C1": 0.02, "C5": 0.96, "N6": -1.1, "C7": 0.3, "C9": 0.02, "C13": 0.02, "N17": -1.3, "C18": 0.28, "C20": 0.02, "C24": 0.0, "Si28": 2.04, "C29": -0.7, "C33": -0.68}, "work_function_eV": {"clean": 5.22, "with_it": 3.72}, "d_band_centre_of_the_bonded_atoms_when_clean_eV": -1.39, "moment_of_the_cell_μB": {"clean": 165.6, "with_it": 164.39}, "largest_move_of_a_slab_atom_Å": 0.19, "wavenumbers_cm-1": "49 53 64 75 86 103 117 132 139 161 169 182 184 193 205 218 227 236 240 259 272 283 289 303 320 341 345 377 412 436 451 533 572 591 620 638 697 710 735 763 766 787 824 853 880 890 905 924 933 947 990 1014 1092 1099 1105 1116 1132 1146 1185 1214 1227 1243 1281 1288 1315 1341 1348 1354 1366 1369 1384 1386 1395 1399 1409 1418 1420 1424 1433 1439 1448 1450 1455 1458 1553 2691 2722 2864 2909 2913 2916 2940 2957 2964 2974 2981 2985 2989 2990 2998 3001 3013 3014 3018 3028 3041 3088 3091", "poses_and_their_eV_above_it_on_the_structures_mesh": [["N to 1 Co (×2); Si to 3 Co", 0.0], ["N to 1 Co (×2); Si to 3 Co", 0.05], ["C to 1 Co; N to 2 Co; N to 1 Co; Si to 3 Co", 0.21]], "structure_Å": "C1 0.00 0.00 4.50; H2 0.03 -1.03 4.87; H3 0.88 0.53 4.87; H4 -0.89 0.49 4.92; C5 -0.02 0.06 2.99; N6 -0.51 -0.87 2.22; C7 -1.16 -2.08 2.81; H8 -1.60 -2.58 1.91; C9 -0.18 -3.11 3.37; H10 -0.73 -4.05 3.56; H11 0.30 -2.81 4.31; H12 0.61 -3.34 2.64; C13 -2.38 -1.78 3.68; H14 -2.13 -1.46 4.70; H15 -2.99 -2.69 3.75; H16 -3.00 -1.00 3.20; N17 0.59 1.21 2.40; C18 -0.03 2.51 2.89; H19 0.21 3.22 2.06; C20 0.54 3.18 4.15; H21 1.60 3.40 4.08; H22 0.35 2.61 5.07; H23 0.01 4.14 4.26; C24 -1.55 2.41 3.01; H25 -1.86 2.02 4.00; H26 -2.00 3.40 2.89; H27 -1.99 1.75 2.24; Si28 2.44 0.94 2.12; C29 2.80 -0.74 2.95; H30 3.88 -0.92 2.82; H31 2.28 -1.61 2.51; H32 2.59 -0.71 4.03; C33 3.47 2.10 3.22; H34 3.39 3.16 2.95; H35 3.25 1.96 4.29; H36 4.52 1.81 3.04; Co(s) -0.49 -0.87 0.18; Co(s) 0.74 1.29 0.18; Co(s) 2.03 -0.87 -0.01; Co(s) 3.23 1.29 0.00"}, "run_times": ["a search for a fragment's poses with the learned potential PET-MAD (136 atoms): 1,520 s on 16 vCPUs (AMD EPYC).", "relaxations with a learned potential, and not DFT (136 atoms): 30 s on one shared H100.", "rev-vdW-DF2 relaxation of a slab, 5 runs (100 to 136 atoms): 225 to 4,081 s each on 16 vCPUs (AMD EPYC, Intel Xeon).", "rev-vdW-DF2 single point on a slab, with a search for lower electronic states, 3 runs (100 to 136 atoms): 410 to 685 s each on 16 vCPUs (AMD EPYC, Intel Xeon).", "r²SCAN+rVV10 single point on a slab, with a search for lower electronic states, 2 runs (100 to 136 atoms): 836 to 845 s each on 16 vCPUs (AMD EPYC, Intel Xeon).", "optB88-vdW single point on a slab, with a search for lower electronic states, 2 runs (100 to 136 atoms): 289 to 426 s each on 16 vCPUs (AMD EPYC).", "RPBE single point on a slab, with a search for lower electronic states, 2 runs (100 to 136 atoms): 297 to 356 s each on 16 vCPUs (AMD EPYC, Intel Xeon).", "rev-vdW-DF2 force constants of an adsorbate by finite differences in the DFT code, 6 runs (136 atoms): 2,218 to 11,131 s each on 16 vCPUs (AMD EPYC, Intel Xeon)."]}